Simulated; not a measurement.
{"formula": "Zr2Ni3CuIn2", "space_group": "P3m1", "property": "orbital make-up of the electronic states", "method": {"name": "r²SCAN, with Löwdin's projections of the states", "program": "our DFT code", "known_error": "In our tests on 61 crystals, our DFT code and VASP agreed within 0.05 eV on a centre and 1 point on a share nine times in ten, but another choice of orbitals often changes a share by 10 to 60% of itself, and typically moves a centre by 0.1 eV, or by 0.3 for an early metal's d and 0.7 for a metal's p."}, "notes": ["Our DFT code projects the states on free atoms' orbitals, made orthogonal by Löwdin's method, and our own script averages over energy, so counts and shares are approximate.", "A shell's centre is the mean energy of the middle 80% of its filled states, over all its element's atoms, and its marks are the means around their 10% and 90% points. Its count includes its share of the bonds, so a formally empty shell has one too.", "Energies are from the Fermi level, and states are counted down to −12 eV, or −17 for Zr 4d, In 5s and In 5p. A shell may have gaps between its marks, so its centre is a mean and needn't be a level. Weight in a distant band can pull a mark far out, and the centre too.", "Densities of states are of both spins, and are converged to about 5%, except beside narrow peaks and in dips. Those at the Fermi level are averaged over about 0.1 eV, so beside a steep edge they take in its tail.", "The rest of the states lies in shells that aren't named, such as most elements' outer s, or in no orbital, as between the atoms. Most metals' empty p shells aren't projected on, so their neighbours' counts and shares take in part of that weight.", "These states are calculated without spin–orbit coupling, which would split In 5p."], "structure": {"cell": {"a": 4.318, "c": 7.981}, "sites": [["Zr", "1a", 0, 0, 0], ["Zr", "1b", "1/3", "2/3", 0.4874], ["Ni", "1a", 0, 0, 0.3337], ["Ni", "1a", 0, 0, 0.6558], ["Ni", "1b", "1/3", "2/3", 0.1484], ["Cu", "1b", "1/3", "2/3", 0.8351], ["In", "1c", "2/3", "1/3", 0.2436], ["In", "1c", "2/3", "1/3", 0.7322]], "relaxed_in": "r²SCAN", "starting_structure": "a calculated one from the Open Quantum Materials Database"}, "values": {"filled_shells": {"Zr 4d": {"electrons_per_atom": 3.1, "centre_eV": -2.3, "lower_mark_eV": -5.2, "upper_mark_eV": -0.4}, "Ni 3d": {"electrons_per_atom": 8.8, "centre_eV": -1.93, "lower_mark_eV": -3.1, "upper_mark_eV": -1.0}, "Cu 3d": {"electrons_per_atom": 9.7, "centre_eV": -3.47, "lower_mark_eV": -4.1, "upper_mark_eV": -2.3}, "In 5s": {"electrons_per_atom": 1.2, "centre_eV": -6.49, "lower_mark_eV": -8.2, "upper_mark_eV": -2.5}, "In 5p": {"electrons_per_atom": 2.6, "centre_eV": -2.98, "lower_mark_eV": -5.7, "upper_mark_eV": -0.5}}, "states_at_the_fermi_level_per_eV_per_atom": 0.52, "mean_states_per_eV_per_atom_in_ranges_from_the_fermi_level": {"−1.5 to 0 eV": 1.02, "−0.3 to 0 eV": 0.59, "0 to 0.3 eV": 0.62, "0 to 1.5 eV": 0.41}, "shares_at_the_fermi_level_percent": {"Zr 4d": 35, "Ni 3d": 33, "In 5p": 20, "Cu 3d": 3, "In 5s": 1, "the rest": 9}, "states_at_the_fermi_level_per_eV_per_atom_of_its_element": {"Zr 4d": 0.72, "Ni 3d": 0.46, "Cu 3d": 0.11, "In 5s": 0.015, "In 5p": 0.42}}, "ground_state": {"method": "r²SCAN", "program": "our DFT code", "energy_above_hull_meV_per_atom": 20, "magnetic_order": "none"}, "notes_on_the_results": {"notes": ["Within 1.5 eV of the Fermi level the density of states, per eV and atom and averaged over about 0.1 eV, is highest (2.24) at −1.30 eV. It stays above half of that from −2.78 to −1.12 eV, which reaches beyond those 1.5 eV. Within 1.5 eV of the Fermi level it is lowest (0.20) at +1.45 eV."]}, "run_times": {"this_property": ["Our DFT code, r²SCAN single point with density of states (8 atoms, 500 k-points, 2,916-point k-mesh for the density of states): 33 s on 16 vCPUs (AMD EPYC)."]}}